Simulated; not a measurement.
{"step": "TiCpNCl3* → TiCpNCl2* + Cl*", "abbreviations": {"Cp": "cyclopentadienyl, C5H5"}, "face": "TiN(100)", "about": "Part of a network of reactions for the thermal atomic layer deposition of TiN on itself. The slab was cut from the crystal at rev-vdW-DF2's lattice (a = 4.230 Å), and is 6.4 Å thick, with its lowest 50% of atoms held and N and Ti outermost. In rev-vdW-DF2 it had the lowest surface energy of 6 endings with the film's own formula, of 6 low-index faces that aren't polar, each in its smallest cell. In rev-vdW-DF2's tests of this slab with Cl, CO and an adatom, a finer k-mesh than the energies' moved an energy of adsorption by up to 0.03 eV (1.4%), a wider cell (where the site was the same) by 0.010 eV (0.5%), and more held layers by 0.12 eV (6.2%), where the percentages are of those energies' mean size. Its low work function can bring the program's warning of density in the vacuum, but 7.5 Å more vacuum moved the energies of NH₃, NH₂ and Br by under 0.001 eV (0.1% of their binding). Vibrations are taken on a rigid slab, so by the reduced mass the stretch of a bond to one of its N, other than H's, can be a quarter or more too low.", "method": "Plane-wave PAW DFT in our DFT code. rev-vdW-DF2 made the structures and vibrations, from starts that learned potentials proposed, and r²SCAN+rVV10, optB88-vdW and RPBE are single points on those structures. optB88-vdW is close kin to rev-vdW-DF2, so their agreement shows little, and RPBE has no dispersion, so it binds large fragments too weakly. A star marks what is adsorbed. Each fragment is alone in its cell on a clean face, where a film that grows is crowded and rough. Energies are electronic, with no zero-point energy unless they say so. The slab is Ti60N60, with its lowest 60 atoms held, in a cell of 1.34 nm² by 25 Å, with a dipole correction. Its k-mesh is 2×2 shifted for structures and 2×2 shifted for energies, which are extrapolated from a Gaussian smearing of 0.2 eV. Each energy had a search for lower electronic states. rev-vdW-DF2's also tested for a magnet, and the other methods have spin only where it found one. Wavenumbers are with the slab held still, so by the reduced mass the stretch of a bond to one of its atoms is too low, by up to about half where that atom is much the lighter. Reactants and products are each at their lowest found, and apart, from runs that aren't among those timed here. Atoms count as bonded within 1.22 times the sum of their covalent radii plus 0.1 Å, and hollows of different stacking aren't told apart.", "search": "The learned potential PET-MAD began 18 scans and 40 guesses with the bonds half made, and refined the lowest, which it also tried at 24 other places. Another learned potential climbed from 32 copies of the lowest tops. DFT tried 3 of the lowest paths, and a lower one may exist. Moves between sites and conformers are taken to be faster than the step. One calculator jumped between all these structures, which is the likely cause of any warning on its trajectory's energy.", "known_errors": ["Against 15 barriers of small molecules on Ru, Rh, Ir and NiAl, derived from measurements (three are those of functionals that match molecular beams, one of them RPBE), the mean absolute error was 0.41 eV (46% of the mean size) in rev-vdW-DF2, 0.50 (55%) in r²SCAN+rVV10, 0.35 (39%) in optB88-vdW and 0.16 (18%) in RPBE. On average rev-vdW-DF2 put the 7 from the gas 0.56 eV (77%) too low, the 5 splittings on the surface 0.29 eV (31%) too low and the 3 recombinations 0.28 eV (22%) too high. In rev-vdW-DF2, 29 differences between them of over 0.2 eV (0.87 on average) were 58% off, and 86% had the right sign. So rev-vdW-DF2 missed our pass mark (0.2 eV and 25%, with differences under 50% off and 85% right in sign). RPBE met it. Trends between faces are barely tested. No measured case had a halogen, a precursor or a large ligand, or was on Mo or a silicide.", "In all 26 whole reactions that were checked against tabulated enthalpies (of metal halides, carbonyls and RuO₄), all four methods put the way from the gaseous precursor to the film too far uphill, by a mean 1.6 to 1.9 eV a molecule (47% to 57% of the mean size). Their spread doesn't show this error, and how it's shared among the steps is unknown.", "A random 162 steps were searched again on PET-MAD alone, about three times as hard and from another seed. In rev-vdW-DF2 its top was over 0.1 eV lower (about 14% of a typical barrier) in 24, and that much higher in 11. Only 10 of the lower ones were converged saddles that lead to the products, and those were at most 0.5 eV lower.", "As a test of the program alone, VASP made r²SCAN+rVV10 single points on the same structures for 1099 steps of smaller fragments without spin. Its barriers differed from our DFT code's by a mean 0.004 eV (0.6% of their mean size), and by at most 0.03."], "outcome": "The top is a saddle that was converged on DFT's forces, with a negative curvature along its mode. DFT relaxations from its two sides gave the structures before and after it. Those could stop at 0.05 eV/Å, so either may be a shelf and no true minimum.", "top_above_the_reactants_eV": {"rev-vdW-DF2": 0.44, "r²SCAN+rVV10": 0.48, "optB88-vdW": 0.44, "RPBE": 0.25, "range": "0.23 eV, 57% of their mean size (0.04 eV without RPBE)"}, "reaction_energy_eV": {"rev-vdW-DF2": 0.0, "r²SCAN+rVV10": -0.02, "optB88-vdW": -0.01, "RPBE": -0.41, "range": "0.41 eV, 373% of their mean size (0.02 eV without RPBE)", "signs": "too near zero to tell"}, "rates": {"about": "By transition-state theory, at kT/h over the highest in free energy of the top and the two sides, with no tunnelling, diffusion or count of equivalent paths. Where two fragments meet, a constant is per site, and is to be multiplied by both coverages. The adsorbate's atoms vibrate harmonically on a rigid slab, with imaginary modes and those under 50 cm⁻¹ raised to that, which understates the entropy of what is loosely bound.", "°C": [200, 300, 400], "forward": {"rev-vdW-DF2_zero_point_change_to_the_top_eV": -0.02, "rev-vdW-DF2_prefactor_over_the_top_at_300_°C_per_s": "1.1e+13", "log10_rate_constant_per_s": {"rev-vdW-DF2": [8.5, 9.3, 9.9], "r²SCAN+rVV10": [8.1, 9.0, 9.6], "optB88-vdW": [8.5, 9.3, 9.9], "RPBE": [10.5, 11.0, 11.3], "range": [2.4, 2.0, 1.7], "range_without_RPBE": [0.4, 0.3, 0.3]}}, "backward": {"rev-vdW-DF2_zero_point_change_to_the_top_eV": 0.0, "rev-vdW-DF2_prefactor_over_the_top_at_300_°C_per_s": "8.9e+11", "log10_rate_constant_per_s": {"rev-vdW-DF2": [7.2, 8.0, 8.6], "r²SCAN+rVV10": [6.6, 7.5, 8.2], "optB88-vdW": [7.1, 8.0, 8.6], "RPBE": [4.8, 6.0, 6.9], "range": [2.4, 2.0, 1.7], "range_without_RPBE": [0.6, 0.5, 0.4]}}}, "in_rev-vdW-DF2": {"apart": {"TiCpNCl3*": "Ti to 1 Ti; Cl to 1 Ti (×3); N to 1 Ti", "TiCpNCl2*": "Ti to 1 Ti; Cl to 1 Ti (×2); N to 1 Ti", "Cl*": "Cl to 1 Ti"}, "along_the_path": {"before": {"eV_against_the_top_on_the_structures_mesh": -0.44, "parting_Ti1–Cl14_Å": 2.65, "bonded": "Ti to 1 Ti; Cl to 1 Ti (×3); N to 1 Ti"}, "top": {"eV_against_the_top_on_the_structures_mesh": 0.0, "parting_Ti1–Cl14_Å": 4.29, "bonded": "Ti to 1 Ti; Cl to 1 Ti (×2); Cl to 2 Ti; N to 1 Ti"}, "after": {"eV_against_the_top_on_the_structures_mesh": -0.41, "parting_Ti1–Cl14_Å": 5.68, "bonded": "Ti to 1 Ti; Cl to 1 Ti (×3); N to 1 Ti"}}, "at_the_top": {"bonds_to_the_slab_Å": {"Ti1–Ti(s)": [3.19], "Cl12–Ti(s)": [2.56], "Cl13–Ti(s)": [2.59], "Cl14–Ti(s)": [2.61, 2.83], "N15–Ti(s)": [1.84]}, "own_bonds_Å": {"Ti1–C2": 2.42, "Ti1–C4": 2.47, "C2–C4": 1.42, "Ti1–C6": 2.42, "C4–C6": 1.42, "Ti1–C8": 2.35, "C6–C8": 1.42, "Ti1–C10": 2.35, "C2–C10": 1.42, "C8–C10": 1.42, "Ti1–Cl12": 2.4, "Ti1–Cl13": 2.4, "Ti1–N15": 1.74}, "bader_charge_e": -1.76, "bader_charges_e": {"Ti1": 1.81, "C2": -0.12, "C4": -0.12, "C6": -0.13, "C8": -0.14, "C10": -0.14, "Cl12": -0.66, "Cl13": -0.67, "Cl14": -0.7, "N15": -1.18}, "work_function_eV": {"clean": 3.18, "with_it": 4.01}, "d_band_centre_of_the_bonded_atoms_when_clean_eV": 0.79, "largest_move_of_a_slab_atom_Å": 0.43, "wavenumbers_cm-1": "45i 29 42 51 76 93 99 111 130 141 198 200 207 238 250 263 274 347 386 540 596 602 782 794 811 831 832 885 890 898 1008 1012 1054 1056 1127 1253 1354 1365 1428 1434 3135 3139 3150 3155 3164", "structure_Å": "Ti1 0.00 0.00 3.21; C2 0.57 1.01 5.33; H3 1.36 1.76 5.37; C4 0.73 -0.38 5.54; H5 1.67 -0.89 5.74; C6 -0.53 -0.99 5.35; H7 -0.74 -2.06 5.41; C8 -1.48 0.02 5.03; H9 -2.53 -0.13 4.81; C10 -0.79 1.26 5.02; H11 -1.23 2.23 4.78; Cl12 1.87 1.31 2.50; Cl13 -0.03 -2.31 2.54; Cl14 3.92 -1.45 2.26; N15 -1.19 0.63 2.11; Ti(s) -1.09 0.57 0.27; Ti(s) 1.85 1.27 -0.06; Ti(s) -0.29 -2.34 -0.04; Ti(s) 2.65 -1.64 -0.01; Ti(s) 5.45 -0.92 -0.06"}}, "notes": ["Whatever has over nine atoms other than H is in a wider cell than the rest. Each energy is taken against its own cell's clean slab."], "run_times": ["a search for a fragment's poses with the learned potential PET-MAD (135 atoms): 917 s on 16 vCPUs (AMD EPYC).", "a search for a step's saddles with the learned potential PET-MAD (135 atoms): 1,197 s on 16 vCPUs (Intel Xeon).", "rev-vdW-DF2 search for a saddle and its ends in our DFT code, with the learned potential PET-MAD choosing the steps, 2 runs (135 atoms): 1,493 to 2,313 s each on 16 vCPUs (AMD EPYC, Intel Xeon).", "rev-vdW-DF2 relaxation of a slab in our DFT code (120 atoms): 53 s on 16 vCPUs (AMD EPYC).", "rev-vdW-DF2 single point on a slab in our DFT code, with a search for lower electronic states, 3 runs (120 to 135 atoms): 85 to 1,310 s each on 16 vCPUs (AMD EPYC, Intel Xeon).", "r²SCAN+rVV10 single point on a slab in our DFT code, with a search for lower electronic states, 2 runs (120 to 135 atoms): 297 to 363 s each on 16 vCPUs (Intel Xeon).", "optB88-vdW single point on a slab in our DFT code, with a search for lower electronic states, 2 runs (120 to 135 atoms): 63 to 101 s each on 16 vCPUs (AMD EPYC, Intel Xeon).", "RPBE single point on a slab in our DFT code, with a search for lower electronic states, 2 runs (120 to 135 atoms): 45 to 117 s each on 16 vCPUs (Intel Xeon).", "searches for saddles and their ends with a learned potential, and not DFT (135 atoms): 34 s on one shared H100.", "rev-vdW-DF2 force constants of an adsorbate by finite differences in our DFT code, 3 runs (135 atoms): 694 to 1,487 s each on 16 vCPUs (AMD EPYC, Intel Xeon)."]}